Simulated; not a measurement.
{"series": "The ions of CoO(OH)ₙ, in the gas", "what_changes": "the number of OH ligands, n", "about": "These values are gathered from the members' own records, and the series may have further members that aren't given here. A pair of members is compared in the methods that have both. The methods disagree on it if two put it in opposite orders, each by more than any stated margin, and it's otherwise too close to tell if one is within that margin. Signs are counted likewise. A percentage is null where the mean size is within the margin. Agreement between methods doesn't show that they're right.", "quantities": [{"quantity": "the vertical ionisation energy, in eV", "methods_and_checks": ["Single points in PySCF, in a triple-zeta basis with diffuse functions (quadruple zeta for CCSD(T)), on ωB97X-D3(BJ) structures, with a shared spin–orbit shift and, unless the value is vertical, zero-point energy. A member may never have been made. The check that follows covers only the members that are marked as within it. On 24 measured vertical ionisation energies of transition metals' compounds (d⁰ and d¹⁰ halides and oxides, metallocenes and two carbonyls), ωB97M-V is off by a mean of 0.22 eV (2.3%), which passes the limit of 5% that was set beforehand, as do its trends."], "members": [{"member": "CoO", "note": "In the reference determinant of B2GP-PLYP-D3(BJ), CoO is a mixture of spins (⟨S²⟩ is 4.24, against 3.75 for a pure quartet), which makes B2GP-PLYP-D3(BJ) less sure.", "ωB97M-V": 8.7, "PBE0-D3(BJ)": 8.59, "r²SCAN-D4": 8.66, "B2GP-PLYP-D3(BJ)": 8.07, "CCSD(T)": 8.69}, {"member": "CoO(OH)", "note": "The double hybrid lies 0.88 eV outside the other functionals' range for this value. Either side may be wrong, as where one determinant describes a species badly. In ωB97M-V, CoO(OH)⁺ at the neutral's structure is a mixture of spins (⟨S²⟩ is 4.53, against 3.75 for a pure quartet), and no energy is corrected for that.", "ωB97M-V": 10.7, "PBE0-D3(BJ)": 10.57, "r²SCAN-D4": 10.32, "B2GP-PLYP-D3(BJ)": 11.58, "CCSD(T)": 10.88}, {"member": "CoO(OH)2", "note": "The double hybrid lies 0.68 eV outside the other functionals' range for this value. Either side may be wrong, as where one determinant describes a species badly. In the reference determinant of B2GP-PLYP-D3(BJ), CoO(OH)2⁺ at the neutral's structure is a mixture of spins (⟨S²⟩ is 6.64, against 6.00 for a pure quintet), which makes B2GP-PLYP-D3(BJ) less sure. Its own record has more doubts.", "ωB97M-V": 10.7, "PBE0-D3(BJ)": 10.44, "r²SCAN-D4": 10.15, "B2GP-PLYP-D3(BJ)": 11.38, "CCSD(T)": 10.76}], "agreement": {"margin": 0.05, "all methods": {"on_each_member's_sign": {"agree": 3, "disagree": 0}, "on_each_pair's_order": {"agree": 2, "disagree": 0, "too_close_to_tell": 1}}, "PBE0-D3(BJ) against ωB97M-V": {"on_each_member's_sign": {"agree": 3, "disagree": 0}, "on_each_pair's_order": {"agree": 2, "disagree": 0, "too_close_to_tell": 1}, "mean_difference": -0.167, "mean_absolute_difference_as_percent_of_the_mean_size": 1.7, "mean_absolute_difference_in_changes_between_members_as_percent_of_their_mean_size": 7.5}, "r²SCAN-D4 against ωB97M-V": {"on_each_member's_sign": {"agree": 3, "disagree": 0}, "on_each_pair's_order": {"agree": 2, "disagree": 0, "too_close_to_tell": 1}, "mean_difference": -0.323, "mean_absolute_difference_as_percent_of_the_mean_size": 3.2, "mean_absolute_difference_in_changes_between_members_as_percent_of_their_mean_size": 25.5}, "B2GP-PLYP-D3(BJ) against ωB97M-V": {"on_each_member's_sign": {"agree": 3, "disagree": 0}, "on_each_pair's_order": {"agree": 2, "disagree": 0, "too_close_to_tell": 1}, "mean_difference": 0.31, "mean_absolute_difference_as_percent_of_the_mean_size": 7.3, "mean_absolute_difference_in_changes_between_members_as_percent_of_their_mean_size": 75.5}, "CCSD(T) against ωB97M-V": {"on_each_member's_sign": {"agree": 3, "disagree": 0}, "on_each_pair's_order": {"agree": 2, "disagree": 0, "too_close_to_tell": 1}, "mean_difference": 0.0767, "mean_absolute_difference_as_percent_of_the_mean_size": 0.8, "mean_absolute_difference_in_changes_between_members_as_percent_of_their_mean_size": 9.5}}}, {"quantity": "the adiabatic ionisation energy, in eV", "methods_and_checks": ["Single points in PySCF, in a triple-zeta basis with diffuse functions (quadruple zeta for CCSD(T)), on ωB97X-D3(BJ) structures, with a shared spin–orbit shift and, unless the value is vertical, zero-point energy. A member may never have been made. Each ion has the lowest form that any start reached. Other isomers weren't searched for, and may lie lower. The check that follows covers only the members that are marked as within it. On 23 measured adiabatic ionisation energies of transition metals' compounds (small oxides, carbonyls, Cp compounds and three monofluorides), ωB97M-V is off by a mean of 0.22 eV (2.9%), which passes the limit of 5% that was set beforehand, as do its trends."], "members": [{"member": "CoO", "note": "In the reference determinant of B2GP-PLYP-D3(BJ), CoO is a mixture of spins (⟨S²⟩ is 4.24, against 3.75 for a pure quartet), which makes B2GP-PLYP-D3(BJ) less sure.", "ωB97M-V": 8.7, "PBE0-D3(BJ)": 8.59, "r²SCAN-D4": 8.66, "B2GP-PLYP-D3(BJ)": 8.08, "CCSD(T)": 8.69}, {"member": "CoO(OH)", "note": "The sextet of CoO(OH)⁺ lies too close to its quartet to be sure of its spin. In ωB97M-V, CoO(OH)⁺ is a mixture of spins (⟨S²⟩ is 4.56, against 3.75 for a pure quartet), and no energy is corrected for that.", "ωB97M-V": 10.45, "PBE0-D3(BJ)": 10.34, "r²SCAN-D4": 10.29, "B2GP-PLYP-D3(BJ)": 10.96, "CCSD(T)": 10.68}, {"member": "CoO(OH)2", "note": "CoO(OH)2⁺ has 1 stretched or broken Co–O bond (2.80 Å) and 1 new O–O contact at a bonding distance (1.30 Å). So this value isn't comparable with an intact ion's. ωB97M-V is 0.93 eV from CCSD(T) for this value, so the main value is unsure. CCSD(T) is unsure, since its triples move it by 1.00 eV for this value. Its own record has more doubts.", "ωB97M-V": 9.42, "PBE0-D3(BJ)": 9.6, "B2GP-PLYP-D3(BJ)": 9.33, "CCSD(T)": 10.35}]}, {"quantity": "the adiabatic electron affinity, in eV", "methods_and_checks": ["Single points in PySCF, in a triple-zeta basis with diffuse functions (quadruple zeta for CCSD(T)), on ωB97X-D3(BJ) structures, with a shared spin–orbit shift and, unless the value is vertical, zero-point energy. A member may never have been made. Each ion has the lowest form that any start reached. Other isomers weren't searched for, and may lie lower. The check that follows covers only the members that are marked as within it. On 36 measured adiabatic electron affinities of transition metals' compounds (mostly oxides and carbonyls, with only two halides), ωB97M-V is off by a mean of 0.20 eV (9.8%), which passes the limit of 12% that was set beforehand, as do its trends."], "members": [{"member": "CoO", "note": "In the reference determinant of B2GP-PLYP-D3(BJ), CoO is a mixture of spins (⟨S²⟩ is 4.24, against 3.75 for a pure quartet), which makes B2GP-PLYP-D3(BJ) less sure. The triplet of CoO⁻ lies too close to its quintet to be sure of its spin.", "ωB97M-V": 1.51, "PBE0-D3(BJ)": 1.56, "r²SCAN-D4": 1.58, "B2GP-PLYP-D3(BJ)": 1.95, "CCSD(T)": 1.56}, {"member": "CoO(OH)", "ωB97M-V": 2.48, "PBE0-D3(BJ)": 2.22, "r²SCAN-D4": 2.17, "B2GP-PLYP-D3(BJ)": 2.14, "CCSD(T)": 2.36}, {"member": "CoO(OH)2", "ωB97M-V": 3.34, "PBE0-D3(BJ)": 3.07, "r²SCAN-D4": 2.54, "B2GP-PLYP-D3(BJ)": 3.43, "CCSD(T)": 3.11}], "agreement": {"margin": 0.05, "all methods": {"on_each_member's_sign": {"agree": 3, "disagree": 0}, "on_each_pair's_order": {"agree": 3, "disagree": 0}}, "PBE0-D3(BJ) against ωB97M-V": {"on_each_member's_sign": {"agree": 3, "disagree": 0}, "on_each_pair's_order": {"agree": 3, "disagree": 0}, "mean_difference": -0.16, "mean_absolute_difference_as_percent_of_the_mean_size": 7.9, "mean_absolute_difference_in_changes_between_members_as_percent_of_their_mean_size": 17.5}, "r²SCAN-D4 against ωB97M-V": {"on_each_member's_sign": {"agree": 3, "disagree": 0}, "on_each_pair's_order": {"agree": 3, "disagree": 0}, "mean_difference": -0.347, "mean_absolute_difference_as_percent_of_the_mean_size": 16.1, "mean_absolute_difference_in_changes_between_members_as_percent_of_their_mean_size": 47.5}, "B2GP-PLYP-D3(BJ) against ωB97M-V": {"on_each_member's_sign": {"agree": 3, "disagree": 0}, "on_each_pair's_order": {"agree": 3, "disagree": 0}, "mean_difference": 0.0633, "mean_absolute_difference_as_percent_of_the_mean_size": 11.9, "mean_absolute_difference_in_changes_between_members_as_percent_of_their_mean_size": 42.6}, "CCSD(T) against ωB97M-V": {"on_each_member's_sign": {"agree": 3, "disagree": 0}, "on_each_pair's_order": {"agree": 3, "disagree": 0}, "mean_difference": -0.1, "mean_absolute_difference_as_percent_of_the_mean_size": 5.5, "mean_absolute_difference_in_changes_between_members_as_percent_of_their_mean_size": 15.3}}}, {"quantity": "the peak of the total cross section for ionisation by electrons, in Å²", "methods_and_checks": ["The binary-encounter-Bethe (BEB) model, on PySCF's Hartree–Fock orbitals with its threshold moved to DFT's ionisation energy, or on G₀W₀'s levels from ωB97X-D3(BJ). Both have core potentials beyond Ne. On 1 measured peak cross section of a transition metal's compound, BEB on Hartree–Fock's levels is off by 0.30 Å² (2.0%), but that is too few to judge."], "members": [{"member": "CoO", "note": "In the reference determinant of B2GP-PLYP-D3(BJ), CoO is a mixture of spins (⟨S²⟩ is 4.24, against 3.75 for a pure quartet), which makes B2GP-PLYP-D3(BJ) less sure.", "BEB on Hartree–Fock's levels": 5.41, "BEB on G₀W₀'s levels": 5.91}, {"member": "CoO(OH)", "BEB on Hartree–Fock's levels": 5.93, "BEB on G₀W₀'s levels": 7.24}, {"member": "CoO(OH)2", "BEB on Hartree–Fock's levels": 7.41, "BEB on G₀W₀'s levels": 8.94}], "agreement": {"BEB on G₀W₀'s levels against BEB on Hartree–Fock's levels": {"on_each_member's_sign": {"agree": 3, "disagree": 0}, "on_each_pair's_order": {"agree": 3, "disagree": 0}, "mean_difference": 1.11, "mean_absolute_difference_as_percent_of_the_mean_size": 17.8, "mean_absolute_difference_in_changes_between_members_as_percent_of_their_mean_size": 51.5}}}, {"quantity": "the mean static electronic polarisability, in Å³", "methods_and_checks": ["ωB97M-V without its VV10 term, in PySCF, with all electrons in x2c-TZVPPall and diffuse functions. The polarisability is the electronic part alone, from the dipole in small static fields. The check that follows covers only the members that are marked as within it. On 16 measured polarisabilities (of hydrides, halides, three metallocenes and OsO4), ωB97M-V is off by a mean of 0.31 Å³ (3.6%), which passes the limit of 6% that was set beforehand, as do its trends."], "members": [{"member": "CoO", "note": "In the reference determinant of B2GP-PLYP-D3(BJ), CoO is a mixture of spins (⟨S²⟩ is 4.24, against 3.75 for a pure quartet), which makes B2GP-PLYP-D3(BJ) less sure.", "ωB97M-V": 6.81}, {"member": "CoO(OH)", "ωB97M-V": 5.65}, {"member": "CoO(OH)2", "ωB97M-V": 6.72}]}]}